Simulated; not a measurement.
{"formula": "BaTi4(PO4)6", "space_group": "R-3", "property": "electronic permittivity and Born charges", "method": {"name": "HSE06 perturbation theory, with the ions held, on the structure from r²SCAN", "program": "dft", "known_error": "In our tests of HSE06 on 19 crystals without moments, the electronic permittivity was typically 2% from the measured one, and at worst 35% too low."}, "notes": ["The indices and the reflectance, at normal incidence, hold well below the gap and above the vibrations, and the polarisability is by Clausius and Mossotti's relation. A single permittivity is a mean over directions, and the single index and the reflectance follow from the mean electronic permittivity. The principal indices are listed lowest first, and the birefringence is their spread.", "Tensors have x along a and y in the plane of a and b, and a Born tensor is that of the atom at its site's listed position, with a row for each direction of the field. An element's sites are numbered in the structure's order.", "The structure's stability wasn't tested in HSE06.", "The remaining notes are on the crystal's structure and ground state.", "In a wide-gap oxide of Ti, V, Nb, Ta, Mo or W, the gap in r²SCAN is typically 0 to 15% below the measured edge of absorption, by our tests."], "structure": {"cell": {"a": 8.296, "c": 23.272}, "sites": [["Ba", "3a", 0, 0, 0], ["Ti", "6c", 0, 0, 0.151], ["Ti", "6c", 0, 0, 0.3521], ["P", "18f", 0.0002, 0.283, 0.7488], ["O", "18f", 0.0091, 0.1893, 0.0954], ["O", "18f", 0.0324, 0.8304, 0.1961], ["O", "18f", 0.0668, 0.2156, 0.3971], ["O", "18f", 0.0797, 0.2203, 0.6997]], "relaxed_in": "r²SCAN", "starting_structure": "a calculated one from the Materials Cloud three-dimensional crystals database, as copied in the data set Massive Atomic Diversity"}, "values": {"electronic_permittivity": 3.29, "refractive_index": 1.81, "principal_refractive_indices": [1.804, 1.804, 1.835], "birefringence": 0.031, "reflectance_below_the_gap": 0.084, "electronic_polarisability_Å3_per_formula_unit": 47.8, "electronic_permittivity_tensor": [[3.25, 0, 0], [0, 3.25, 0], [0, 0, 3.37]], "born_charges_e": [{"site": "Ba", "mean": 2.82, "tensor": [[2.5, -0.04, 0], [0.04, 2.5, 0], [0, 0, 3.45]]}, {"site": "Ti1", "mean": 5.91, "tensor": [[5.54, -0.09, 0], [0.09, 5.54, 0], [0, 0, 6.65]]}, {"site": "Ti2", "mean": 5.8, "tensor": [[5.94, -0.66, 0], [0.66, 5.94, 0], [0, 0, 5.52]]}, {"site": "P", "mean": 4.7, "tensor": [[4.71, 0.14, 0.99], [-0.74, 4.77, -0.2], [0.77, 0.53, 4.61]]}, {"site": "O1", "mean": -2.36, "tensor": [[-2.19, 1.24, -0.51], [1.23, -2.61, 0.82], [-0.68, 1.05, -2.27]]}, {"site": "O2", "mean": -2.24, "tensor": [[-1.54, 0.76, -0.96], [0.87, -2.43, 1.59], [-0.84, 1.3, -2.75]]}, {"site": "O3", "mean": -2.36, "tensor": [[-1.48, 0.89, 0.53], [1.09, -3.8, -1.51], [0.67, -1.43, -1.8]]}, {"site": "O4", "mean": -2.11, "tensor": [[-1.59, 0.47, 0.56], [0.55, -2.32, -1.02], [0.6, -1.04, -2.42]]}]}, "ground_state": {"method": "r²SCAN", "program": "dft", "energy_above_hull_meV_per_atom": 0, "magnetic_order": "none"}, "run_times": {"this_property": ["HSE06 single point (35 atoms, 9 k-points): 18 s on 16 vCPUs (AMD EPYC).", "HSE06 DFPT permittivity and Born charges with their ground state (35 atoms, 9 k-points): 5.3 min on 16 vCPUs (AMD EPYC).", "Together these used 89 vCPU-minutes."]}}